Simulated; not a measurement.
{"formula": "Li2BiPuS4", "space_group": "P2/m", "property": "Bader charges", "method": {"name": "r²SCAN, with Bader's analysis of the density", "program": "our DFT code", "known_error": "In our tests on over 100 crystals, our DFT code's and VASP's mean charges of an element differed by 0.01 e in the median, and by about 0.3 e at most, in perchlorates, where our DFT code's match a calculation with all the electrons."}, "notes": ["Sites are numbered by element in the order of the structure's list, and are given only where an element's atoms differ by 0.05 e or more.", "A Bader charge is not an oxidation state: in a salt it's usually smaller, and in an alloy it also counts how the atoms share the space.", "Our own script averages the atoms' charges, and gives any maximum of the density on a bond between two like atoms of a non-metal or metalloid to those atoms.", "The values leave out spin–orbit coupling.", "The remaining notes are on the crystal's structure and ground state.", "A partly filled 5f shell has several states in r²SCAN, and a calculation can end in one that is up to 0.1 eV per atom above the lowest, with another gap and another ranking of the magnetic orders.", "r²SCAN puts the filled 5f levels of plutonium too high and the empty ones too low, so the real gap may be much wider than r²SCAN's.", "The ground state's two gaps alone don't show whether spin–orbit coupling has inverted the bands.", "With spin–orbit coupling a gap in r²SCAN is usually too narrow, unless the bands are inverted, so it needn't be nearer the real one than the gap without.", "r²SCAN can choose the wrong magnetic order, or give one to a crystal that really has none."], "caution": "The crystal's structure or ground state is in some doubt; see the notes after the results.", "structure": {"cell": {"a": 6.657, "b": 4.007, "c": 6.919, "beta": 110.63}, "sites": [["Li", "1a", 0, 0, 0], ["Li", "1f", 0, 0.5, 0.5], ["Bi", "1e", 0.5, 0.5, 0], ["Pu", "1g", 0.5, 0, 0.5], ["S", "2m", 0.2416, 0, 0.7438], ["S", "2n", 0.2447, 0.5, 0.2497]], "relaxed_in": "r²SCAN", "starting_structure": "a calculated one from the Alexandria database"}, "values": {"mean_charges_e": {"Li": 0.91, "Bi": 1.37, "Pu": 1.81, "S": -1.25}, "charges_of_unlike_sites_e": {"S1": -1.22, "S2": -1.29}, "mean_basin_volumes_Å3": {"Li": 4.1, "Bi": 21.2, "Pu": 20.1, "S": 30.8}}, "ground_state": {"method": "r²SCAN", "program": "our DFT code", "energy_above_hull_meV_per_atom": 7, "magnetic_order": "antiferromagnetic"}, "notes_on_the_results": {"notes": ["The remaining notes are on the crystal's structure and ground state.", "The ground state's moments on plutonium are the spins alone, without the orbital moments that spin–orbit coupling brings. The real moments on plutonium, and their order, may be quite different, or they may vanish."]}, "run_times": {"this_property": ["Our DFT code, r²SCAN single point with Bader charges (16 atoms, 126 k-points, spin-polarised): 37 s on 16 vCPUs (Intel Xeon)."]}}